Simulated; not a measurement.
{"formula": "Ag2MnSnTe4", "space_group": "I-42m", "property": "relaxed structure and formation energy", "method": {"name": "r²SCAN+rVV10", "program": "dft", "known_error": "On compounds with a large volume per atom in our tests, it missed measured formation enthalpies by 0.06 eV per atom and volumes by 1.7% on average. Its competing phases and elements may have used any of our builds. Put on one zero, their energies agreed within 0.13 meV per atom in nine of ten, but about one magnetic run in fifty ended in another state."}, "notes": ["A learned potential took the relaxation's first steps, and DFT finished it. No distortion of lower symmetry was looked for, except any that an order of spins or orbitals brings, so the crystal may be unstable against one.", "The values with spin–orbit coupling rest on a further run, with no atom moved and the spins started along c. All the others leave it out.", "The hull is built from a list of measured and predicted phases of these elements, in the same method. Most of those were relaxed by a learned potential and then loosely by DFT, which in a few left the potential's cell as it was.", "In our tests the cohesive energies of 22 transition metals missed by 0.4 eV per atom on average, and a compound carries its elements' errors in proportion.", "Our list of phases has no other structure of this formula, so none was compared.", "The relaxed crystal is itself among the listed phases, one from the Materials Project.", "Its gap is called direct or indirect in the zone of the magnetic cell, which is twice as large as the crystal's primitive cell and folds its bands.", "Its band edges weren't searched for again with spin–orbit coupling, so its gap with that may be too wide. Its two gaps alone don't show whether spin–orbit coupling has inverted the bands.", "Without a U, the gap in r²SCAN+rVV10 of a compound with moments on an open d shell can be several times too narrow.", "With spin–orbit coupling a gap in r²SCAN+rVV10 is usually too narrow, unless the bands are inverted, so it needn't be nearer the real one than the gap without.", "r²SCAN+rVV10 can choose the wrong magnetic order, or give one to a crystal that really has none."], "structure": {"cell": {"a": 6.328, "c": 12.926}, "sites": [["Ag", "4d", 0, 0.5, 0.25], ["Mn", "2a", 0, 0, 0], ["Sn", "2b", 0, 0, 0.5], ["Te", "8i", 0.2464, 0.2464, 0.1252]], "relaxed_in": "r²SCAN+rVV10", "before_relaxation": {"source": "a calculated one from the Materials Project", "space_group": "I-42m", "cell": {"a": 6.427, "c": 13.001}, "sites": [["Ag", "4d", 0, 0.5, 0.25], ["Mn", "2a", 0, 0, 0], ["Sn", "2b", 0, 0, 0.5], ["Te", "8i", 0.2432, 0.2432, 0.1247]]}}, "values": {"formation_energy_eV_per_atom": -0.223, "energy_above_hull_meV_per_atom": 44, "cohesive_energy_eV_per_atom": 3.13, "band_gap_eV": 0.32, "gap_is_direct": true, "least_direct_gap_eV": 0.32, "density_g_per_cm3": 5.77, "volume_Å3_per_atom": 32.35, "magnetic_order": "antiferromagnetic", "kind_of_order_is_decided_in_this_method": true, "net_moment_μB_per_formula_unit": 0.0, "formation_energy_with_spin_orbit_eV_per_atom": -0.217, "band_gap_with_spin_orbit_eV": 0.18, "dimensions_of_bonding": 3, "is_polar": false, "nearest_neighbours_Å": {"Mn–Te": 2.74, "Ag–Te": 2.76, "Sn–Te": 2.79}, "neighbours": {"Ag": "4 Te at 2.76 Å [AgTe₄ tetrahedron]", "Mn": "4 Te at 2.74 Å [MnTe₄ tetrahedron]", "Sn": "4 Te at 2.79 Å [SnTe₄ tetrahedron]", "Te": "1 Mn at 2.74 Å, 2 Ag at 2.76 Å and 1 Sn at 2.79 Å"}, "lowest_mixture_of_other_formulas": [{"formula": "AgSnTe2", "space_group": "R-3m", "share_of_atoms": 0.5, "formation_energy_eV_per_atom": -0.208, "structure_is_by_analogy": true}, {"formula": "Ag2Te", "space_group": "P2_1/c", "share_of_atoms": 0.188, "formation_energy_eV_per_atom": -0.081, "structure_is_from": "the Materials Project"}, {"formula": "MnTe2", "space_group": "P-3m1", "share_of_atoms": 0.188, "formation_energy_eV_per_atom": -0.41, "structure_is_by_analogy": true}, {"formula": "MnTe", "space_group": "P4/nmm", "share_of_atoms": 0.125, "formation_energy_eV_per_atom": -0.568, "structure_is_from": "our own calculations"}], "energy_above_that_mixture_meV_per_atom": 44}, "notes_on_the_results": {"notes": ["Through its 4 Te, Ag shares corners with 4 Ag (Ag–Te–Ag 108°), 4 Mn and 4 Sn. Through its 4 Te, Mn shares corners with 8 Ag and 4 Sn. Through its 4 Te, Sn shares corners with 8 Ag and 4 Mn.", "The formation energy is relative to fcc Ag, antiferromagnetic δ-Mn (lower in r²SCAN+rVV10 than its usual form), grey Sn and trigonal Te.", "The MnTe₂ in the mixture lies 5 meV per atom below a measured form, which is in space group Pa-3 (COD 1011352).", "The MnTe in the mixture lies 12 meV per atom below its usual form, which is in space group P6_3/mmc (COD 1537607)."]}, "run_times": {"relaxation_and_ground_state": ["r²SCAN+rVV10 single point, 3 runs (8 atoms, spin-polarised): from 17 s (32 k-points) to 35 s (256 k-points, light settings) on 4 vCPUs (AMD EPYC), summing to 80 s.", "r²SCAN+rVV10 single point, 7 runs (spin-polarised): from 17 s (8 atoms, 392 k-points) to 68 s (16 atoms, 256 k-points) on 16 vCPUs (AMD EPYC), summing to 4.3 min.", "r²SCAN+rVV10 relaxation (8 atoms, 147 k-points, spin-polarised, 5 steps): 22 s on 16 vCPUs (AMD EPYC).", "r²SCAN+rVV10 single point with band energies, 3 runs (16 atoms, spin-polarised): from 23 s (30 k-points, bands at 11 k-points) to 2.2 min (256 k-points, bands at 89 k-points) on 16 vCPUs (AMD EPYC), summing to 3.7 min.", "r²SCAN+rVV10+SOC single point with band energies (16 atoms, 30 k-points, bands at 11 k-points): 5.7 min on 16 vCPUs (AMD EPYC).", "Together these used 3.8 vCPU-hours."]}}